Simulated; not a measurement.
{"title": "The resistivity that LaSi2's own point defects add", "method": "Plane-wave PAW DFT, at 570 eV with a Fermi–Dirac smearing of 0.1 eV. In a small cell of 54 sites, r²SCAN relaxed each defect from one or more shaken starts with no symmetry, and the lowest end was searched for lower electronic and magnetic states in each functional but LAK, which is run without spin, and only where r²SCAN finds no moment. A moment that gains under 0.01 eV is dropped. That form, and up to two within 0.2 eV of it, were then relaxed with their symmetry held in a large cell of 216 sites at the crystal's own lattice, which chose between them. The resistivity is that of a lone defect in the infinite metal, to all orders in the large cell's self-consistent potential (on 3×3×3 k-points), and is averaged over its equivalent sites and orientations. One at.% is one defect for each 100 of the crystal's atoms. For each self-interstitial (La and Si), one further start was the lowest form of our separate search, in which a learned potential proposed forms and DFT relaxed them. Its end was ranked in the large cell too, and is taken if it's lower by about 0.02 eV or more. PBEsol, RPBE and LAK take the same structure, scaled to their own volume of the crystal. It's the cold, dilute limit, with no phonons, clusters or Kondo effect, and with no spin–orbit coupling unless that is named.", "our tests": "In our r²SCAN tests on about ten symmetric defects in six good metals, a denser mesh or a smearing of 0.04 eV changed the resistivity by at most 2%, and a cell of half the size by at most 4% (or 5% for one very weak scatterer). On 28 impurities' places, about twice as many fresh starts of the same kinds found nothing lower by more than about 0.01 eV, but other kinds of start often did. The functionals' spread is no bound on the error.", "lab check": "This method passed its lab check on elemental metals. The main method differed from the measured residual resistivities of 67 solutes and vacancies, in 12 elemental metals, by 30% on average, where our limit for passing is 35%. The 6 vacancies were off by a factor of 1.6 on average (5 too high), and the 12 solutes in cobalt by a factor of 1.6 on average (11 too low). The worst was a magnetic solute, too low by a factor of 4.9 in r²SCAN, but within a quarter in three other functionals. The main method differed from 6 less certain values, among them Ru's only two, by a factor of 2.3 on average. We found no measurement for Rh, Ir or a compound.", "host": {"formula": "LaSi2", "structure": "ThSi2 type", "space group": "I4_1/amd (141)", "a, b and c in r²SCAN, Å": [4.372, 4.372, 13.724]}, "defects": [{"defect": "La between the sites, with one or more host atoms displaced", "the added resistivity in the dilute limit, in µΩ·cm per at.%, as a mean over directions": {"r²SCAN": 44.3, "PBEsol": 42.3, "RPBE": 43.8, "LAK": 45.0}, "the methods' range, as % of their mean": 6, "that resistivity along each axis, in r²SCAN": {"a": 42.7, "c": 47.4}, "that resistivity from the small cell, in r²SCAN": {"relaxed": 42.0}, "the relaxed defect, in r²SCAN": {"nearest atoms' distances from it, Å (and those of their sites in the perfect crystal)": ["1 Si at 2.78 (2.55)", "2 Si at 2.83 (2.66)", "1 Si at 2.86 (1.03)", "2 La at 3.07 (2.73)", "1 La at 3.13 (2.55)", "1 Si at 3.36 (3.34)"], "largest move of a host atom, Å": 2.71, "swelling of the crystal at a fixed number of sites, Å³, from the stress": 49.6, "Bader charge, e": 0.9, "host atoms' median Bader charges, e": {"La": 1.43, "Si": -0.72}}, "search": {"starts": 4, "of which ended in this form": 1, "next lowest ends, in r²SCAN": [{"eV higher, in the large cell": 0.71, "nearest atoms": {"Si": 9, "La": 3}, "shortest distance, Å": 2.81}]}, "doubts": ["Some of these results are doubtful; see the notes after them."], "notes_on_the_results": {"doubts": ["A host atom has moved 2.71 Å from its site, so the method is less reliable for it.", "Its r²SCAN energy of formation is about 0.3 eV lower than in the small cell, and so may not have converged."]}}, {"defect": "Si between the sites", "the added resistivity in the dilute limit, in µΩ·cm per at.%, as a mean over directions": {"r²SCAN": 21.8, "PBEsol": 21.0, "RPBE": 21.2, "LAK": 22.6}, "the methods' range, as % of their mean": 7, "that resistivity along each axis, in r²SCAN": {"a": 20.5, "c": 24.6}, "that resistivity from the small cell, in r²SCAN": {"relaxed": 21.1}, "the relaxed defect, in r²SCAN": {"nearest atoms' distances from it, Å (and those of their sites in the perfect crystal)": ["2 Si at 2.39 (2.30)", "1 Si at 2.54 (2.72)", "2 La at 2.71 (2.23)", "2 Si at 2.76 (2.73)", "1 La at 2.95 (2.97)"], "largest move of a host atom, Å": 0.49, "swelling of the crystal at a fixed number of sites, Å³, from the stress": 24.9, "Bader charge, e": -0.61, "host atoms' median Bader charges, e": {"La": 1.43, "Si": -0.72}}, "search": {"starts": 4, "of which ended in this form": 4}}, {"defect": "a vacancy on the La site", "the added resistivity in the dilute limit, in µΩ·cm per at.%, as a mean over directions": {"r²SCAN": 11.8, "PBEsol": 10.7, "RPBE": 11.9, "LAK": 12.0}, "the methods' range, as % of their mean": 11, "that resistivity along each axis, in r²SCAN": {"a": 10.7, "c": 14.0}, "that resistivity from the small cell, in r²SCAN": {"relaxed": 11.2, "with the host's atoms left on their sites": 12.2}, "the relaxed defect, in r²SCAN": {"nearest atoms' distances from the empty site, Å (and those of their sites in the perfect crystal)": ["4 Si at 3.09 (3.15)", "8 Si at 3.28 (3.30)"], "largest move of a host atom, Å": 0.07, "swelling of the crystal at a fixed number of sites, Å³, from the stress": -7.2}, "search": {"starts": 1}}, {"defect": "a vacancy on the Si site", "the added resistivity in the dilute limit, in µΩ·cm per at.%, as a mean over directions": {"r²SCAN": 20.4, "PBEsol": 19.2, "RPBE": 21.3, "LAK": 20.5}, "the methods' range, as % of their mean": 10, "that resistivity along each axis, in r²SCAN": {"a": 20.8, "c": 19.5}, "that resistivity from the small cell, in r²SCAN": {"relaxed": 20.2, "with the host's atoms left on their sites": 20.5}, "the relaxed defect, in r²SCAN": {"nearest atoms' distances from the empty site, Å (and those of their sites in the perfect crystal)": ["1 Si at 2.27 (2.34)", "2 Si at 2.38 (2.44)"], "largest move of a host atom, Å": 0.09, "swelling of the crystal at a fixed number of sites, Å³, from the stress": -5.5}, "search": {"starts": 1}}, {"defect": "La bound to a vacancy on the Si site", "the added resistivity in the dilute limit, in µΩ·cm per at.%, as a mean over directions": {"r²SCAN": 31.9, "PBEsol": 30.1, "RPBE": 32.3, "LAK": 32.6}, "the methods' range, as % of their mean": 8, "that resistivity along each axis, in r²SCAN": {"a": 30.9, "c": 33.9}, "that resistivity from the small cell, in r²SCAN": {"relaxed": 29.9, "with the host's atoms left on their sites": 30.9}, "the relaxed defect, in r²SCAN": {"nearest atoms' distances from it, Å (and those of their sites in the perfect crystal)": ["1 Si at 2.73 (2.37)", "2 Si at 2.83 (2.69)", "1 La at 3.01 (2.73)", "2 La at 3.02 (2.71)", "1 Si at 3.30 (3.44)", "1 Si at 3.41 (3.50)"], "largest move of a host atom, Å": 0.39, "distance from the site's middle, Å": 0.95, "swelling of the crystal at a fixed number of sites, Å³, from the stress": 25.9, "Bader charge, e": 0.76, "host atoms' median Bader charges, e": {"La": 1.43, "Si": -0.72}}, "search": {"starts": 1}}, {"defect": "Si bound to a vacancy on the La site", "the added resistivity in the dilute limit, in µΩ·cm per at.%, as a mean over directions": {"r²SCAN": 15.1, "PBEsol": 13.5, "RPBE": 14.2, "LAK": 16.0}, "the methods' range, as % of their mean": 17, "that resistivity along each axis, in r²SCAN": {"a": 14.6, "c": 16.1}, "that resistivity from the small cell, in r²SCAN": {"relaxed": 14.8, "with the host's atoms left on their sites": 15.2}, "the relaxed defect, in r²SCAN": {"nearest atoms' distances from it, Å (and those of their sites in the perfect crystal)": ["2 Si at 2.49 (2.34)", "2 Si at 2.68 (2.78)"], "largest move of a host atom, Å": 0.17, "distance from the site's middle, Å": 1.07, "swelling of the crystal at a fixed number of sites, Å³, from the stress": -3.0, "Bader charge, e": -0.04, "host atoms' median Bader charges, e": {"La": 1.43, "Si": -0.72}}, "search": {"starts": 1}}], "off its composition": {"about": "The host's chemical potentials are those of dilute vacancies and antisites (and of any self-interstitials that were calculated) at a low temperature. An excess is held by the commonest of them, as long as that has under 2% of its sites at 400 °C. Near that limit, or near a switch, several defects share it. In our tests the given value was then up to 45% off at that limit, and up to severalfold or more at a switch. No second phase is allowed for, so a real compound may not get that far off its composition.", "energies of formation at the exact composition, eV": {"La between the sites, with one or more host atoms displaced": {"r²SCAN": 7.37, "PBEsol": 7.17, "RPBE": 6.8}, "Si between the sites": {"r²SCAN": 2.63, "PBEsol": 2.42, "RPBE": 2.33}, "a vacancy on the La site": {"r²SCAN": 0.78, "PBEsol": 1.02, "RPBE": 0.75}, "a vacancy on the Si site": {"r²SCAN": 0.78, "PBEsol": 1.02, "RPBE": 0.75}, "La bound to a vacancy on the Si site": {"r²SCAN": 5.88, "PBEsol": 5.85, "RPBE": 5.54}, "Si bound to a vacancy on the La site": {"r²SCAN": 1.52, "PBEsol": 1.32, "RPBE": 1.33}}, "an excess of La": {"is held by": {"r²SCAN": "a vacancy on the Si site", "PBEsol": "a vacancy on the Si site", "RPBE": "a vacancy on the Si site"}, "added resistivity in the dilute limit, µΩ·cm for each at.% more La": {"r²SCAN": 61.2, "PBEsol": 57.6, "RPBE": 63.9}}, "the switch for Si": "As the excess grows another defect takes it over, unless a second phase forms first. In equilibrium at 400 °C, with no vibrations, the fraction of their sites that each has at that switch is about 8e-04 in PBEsol. In r²SCAN and RPBE there's none while they're dilute.", "an excess of Si, below the switch": {"is held by": {"r²SCAN": "a vacancy on the La site", "PBEsol": "a vacancy on the La site", "RPBE": "a vacancy on the La site"}, "added resistivity in the dilute limit, µΩ·cm for each at.% more Si": {"r²SCAN": 17.7, "PBEsol": 16.0, "RPBE": 17.8}}, "an excess of Si, above the switch": {"is held by": {"r²SCAN": "a vacancy on the La site", "PBEsol": "Si bound to a vacancy on the La site", "RPBE": "a vacancy on the La site"}, "added resistivity in the dilute limit, µΩ·cm for each at.% more Si": {"r²SCAN": 17.7, "PBEsol": 13.5, "RPBE": 17.8}}}, "series": ["The resistivity of compounds for wiring that are off their composition", "The resistivity of self-interstitials in conductors for wiring", "The resistivity of vacancies in conductors for wiring", "The resistivity of antisites in conductors for wiring"], "structures, in r²SCAN": {"crystal": {"primitive vectors, Å": [[0.0, -4.3717, 0.0], [-4.3717, 0.0, 0.0], [2.1859, -2.1859, -6.8622]], "atoms, Å": ["La -2.1859 -2.1859 0", "La 0 -2.1859 -3.4311", "Si -2.1859 -4.3717 -2.2624", "Si -2.1859 -2.1859 -5.6935", "Si -2.1859 -4.3717 -4.5998", "Si 0 -4.3717 -1.1687"], "supercell, in primitive vectors": [[3, -3, 0], [3, 3, 0], [2, 1, 2]]}, "La between the sites, with one or more host atoms displaced": {"place in the crystal, Å": [-11.961, -4.372, 9.135], "nearest atoms, from there": ["La 0 0 0", "Si 1.274 0 2.475", "Si 1.2 -2.275 -1.182", "Si 1.2 2.275 -1.182", "Si 0.908 0 -2.714", "La -1.306 2.484 1.234", "La -1.306 -2.484 1.234", "La -1.853 0 -2.528", "Si -3.36 0 0.042", "Si -1.045 0 3.35", "Si -3.306 0 2.359", "La 3.265 -2.211 1.183", "La 3.265 2.211 1.183", "Si -3.436 2.269 -1.097", "Si -3.436 -2.269 -1.097", "La 3.634 0 -2.317", "Si 1.104 2.265 -3.562", "Si 1.104 -2.265 -3.562", "Si 1.027 -4.404 0.003", "Si 1.027 4.404 0.003", "Si 3.318 0 3.539", "La -1.183 -4.367 -2.291", "La -1.183 4.367 -2.291", "Si 1.033 -4.383 2.351", "Si 1.033 4.383 2.351", "La 1.044 -2.199 4.626", "La 1.044 2.199 4.626"]}, "Si between the sites": {"place in the crystal, Å": [0.0, -2.186, -6.404], "nearest atoms, from there": ["Si 0 0 0", "Si -2.259 0 0.766", "Si 2.259 0 0.766", "Si 0 0 -2.543", "La 0 2.674 -0.465", "La 0 -2.674 -0.465", "Si 2.25 0 -1.601", "Si -2.25 0 -1.601", "La 0 0 2.952", "Si -2.204 -2.277 1.814", "Si 2.204 2.277 1.814", "Si 2.204 -2.277 1.814", "Si -2.204 2.277 1.814", "La 4.377 -2.217 -0.449", "La 4.377 2.217 -0.449", "La -4.377 2.217 -0.449", "La -4.377 -2.217 -0.449", "La 2.158 2.192 -3.853", "La -2.158 2.192 -3.853", "La 2.158 -2.192 -3.853", "La -2.158 -2.192 -3.853", "Si 0 0 -4.998", "Si 2.247 -4.482 0.708", "Si -2.247 -4.482 0.708", "Si 2.247 4.482 0.708", "Si -2.247 4.482 0.708"]}, "a vacancy on the La site": {"place in the crystal, Å": [-2.186, -2.186, 0.0], "nearest atoms, from there": ["Si 0 -2.122 -2.251", "Si 2.122 0 2.251", "Si -2.122 0 2.251", "Si 0 2.122 -2.251", "Si 2.157 -2.18 -1.161", "Si -2.157 2.18 -1.161", "Si 2.18 2.157 1.161", "Si -2.18 2.157 1.161", "Si -2.157 -2.18 -1.161", "Si 2.18 -2.157 1.161", "Si -2.18 -2.157 1.161", "Si 2.157 2.18 -1.161", "La 2.163 0 -3.395", "La 0 2.163 3.395", "La -2.163 0 -3.395", "La 0 -2.163 3.395", "La 0 -4.381 -0.003", "La -4.381 0 0.003", "La 4.381 0 0.003", "La 0 4.381 -0.003", "Si 0 -2.208 -4.575", "Si 2.208 0 4.575", "Si -2.208 0 4.575", "Si 0 2.208 -4.575"]}, "a vacancy on the Si site": {"place in the crystal, Å": [-2.186, -4.372, -2.262], "nearest atoms, from there": ["Si 0 0 -2.269", "Si 2.102 0 1.109", "Si -2.102 0 1.109", "La 0 2.16 2.284", "La 0 -2.16 2.284", "La 2.202 2.171 -1.183", "La 2.202 -2.171 -1.183", "La -2.202 -2.171 -1.183", "La -2.202 2.171 -1.183", "Si 0 2.096 -3.46", "Si 0 -2.096 -3.46", "Si 2.212 0 3.45", "Si -2.212 0 3.45", "Si 0 -4.291 -0.019", "Si 0 4.291 -0.019", "Si -4.311 0 0.016", "Si 4.311 0 0.017", "Si 0 -4.309 -2.367", "Si 0 4.309 -2.367", "Si -4.371 0 -2.325", "Si 4.371 0 -2.325", "Si 2.179 -4.355 1.097", "Si -2.179 -4.355 1.097", "Si -2.179 4.355 1.097", "Si 2.179 4.355 1.097", "La 2.181 0 -4.621", "La -2.181 0 -4.621"]}, "La bound to a vacancy on the Si site": {"place in the crystal, Å": [-2.186, -4.372, -2.262], "nearest atoms, from there": ["La 0 0.933 -0.162", "Si 2.29 -0.07 1.169", "Si -2.29 -0.07 1.169", "Si 0 -0.284 -2.602", "La 0 -2.128 2.316", "La 2.218 -2.184 -1.211", "La -2.218 -2.184 -1.211", "La 0 2.281 2.524", "La 2.475 2.303 -1.232", "La -2.475 2.303 -1.232", "Si 0 2.072 -3.371", "Si 2.214 -0.002 3.513", "Si -2.214 -0.002 3.513", "Si 0 4.231 0.03", "Si 0 -4.27 0.005", "Si 0 -2.338 -3.596", "Si -4.414 0.001 -0.017", "Si 4.414 0.001 -0.017", "Si 0 4.324 -2.322", "Si 0 -4.389 -2.345", "Si 2.179 -4.341 1.101", "Si -2.179 -4.341 1.101", "Si -4.394 -0.004 -2.369", "Si 4.394 -0.004 -2.369", "Si -2.226 4.374 1.104", "Si 2.226 4.374 1.104"]}, "Si bound to a vacancy on the La site": {"place in the crystal, Å": [-2.186, -2.186, 0.0], "nearest atoms, from there": ["Si 0.756 0.756 0", "Si 2.114 0.013 2.189", "Si 0.013 2.114 -2.189", "Si -0.004 -2.139 -2.257", "Si -2.139 -0.004 2.257", "Si -2.158 -2.176 -1.161", "Si -2.176 -2.158 1.161", "Si 2.153 -2.201 -1.158", "Si -2.201 2.153 1.158", "Si -2.207 2.189 -1.166", "Si 2.189 -2.207 1.166", "Si 2.337 2.27 1.184", "Si 2.27 2.337 -1.184", "La 2.155 0.024 -3.361", "La 0.024 2.155 3.361", "La -2.163 0.008 -3.392", "La 0.008 -2.163 3.392", "La 4.352 0.015 -0.004", "La 0.015 4.352 0.004", "La -0.001 -4.387 -0.004", "La -4.387 -0.001 0.004", "Si 2.218 -0.01 4.563", "Si -0.01 2.218 -4.563", "Si 0 -2.2 -4.579", "Si -2.2 0 4.579"]}}, "run_times": ["r²SCAN relaxation of the perfect crystal (6 atoms): 27 s on 8 vCPUs (Intel Xeon).", "r²SCAN relaxations from several starts, without symmetry, in the DFT code, 8 runs (53 to 55 atoms): 156 to 593 s each on 16 vCPUs (AMD EPYC, Intel Xeon).", "r²SCAN relaxation, 7 runs (215 to 217 atoms): 135 to 1,224 s each on 16 vCPUs (AMD EPYC, Intel Xeon).", "r²SCAN search for lower electronic states in the DFT code, 6 runs (53 to 55 atoms): 114 to 233 s each on 16 vCPUs (AMD EPYC, Intel Xeon).", "PBEsol stresses of the perfect crystal, for its volume, in the DFT code (6 atoms): 59 s on 8 vCPUs (AMD EPYC).", "PBEsol search for lower electronic states in the DFT code, 6 runs (53 to 55 atoms): 100 to 185 s each on 16 vCPUs (AMD EPYC, Intel Xeon).", "RPBE stresses of the perfect crystal, for its volume, in the DFT code (6 atoms): 58 s on 8 vCPUs (AMD EPYC).", "RPBE search for lower electronic states in the DFT code, 6 runs (53 to 55 atoms): 104 to 150 s each on 16 vCPUs (AMD EPYC).", "r²SCAN residual resistivity in the DFT code, in which at least one calculation stopped for want of memory, 6 runs: 113 to 741 s each on 16 vCPUs (AMD EPYC, Intel Xeon).", "r²SCAN residual resistivity in the DFT code (217 atoms): 40 s on one H100.", "PBEsol residual resistivity in the DFT code, in which at least one calculation stopped for want of memory, 5 runs: 85 to 131 s each on 16 vCPUs (AMD EPYC, Intel Xeon).", "PBEsol residual resistivity in the DFT code (217 atoms): 32 s on one H100.", "RPBE residual resistivity in the DFT code, in which at least one calculation stopped for want of memory, 6 runs: 88 to 714 s each on 16 vCPUs (AMD EPYC, Intel Xeon).", "RPBE residual resistivity in the DFT code (217 atoms): 34 s on one H100.", "LAK stresses of the perfect crystal, for its volume, in the DFT code (6 atoms): 75 s on 8 vCPUs (AMD EPYC).", "LAK residual resistivity in the DFT code, in which at least one calculation stopped for want of memory, 6 runs: 92 to 251 s each on 16 vCPUs (AMD EPYC, Intel Xeon).", "LAK residual resistivity in the DFT code (217 atoms): 41 s on one H100.", "r²SCAN residual resistivity in the DFT code, 10 runs (53 to 55 atoms): 74 to 174 s each on 16 vCPUs (AMD EPYC).", "r²SCAN single point on the perfect supercell in the DFT code, 2 runs (54 to 216 atoms): 20 to 110 s each on 16 vCPUs (AMD EPYC).", "PBEsol single point on the perfect supercell in the DFT code (216 atoms): 99 s on 16 vCPUs (AMD EPYC).", "RPBE single point on the perfect supercell in the DFT code (216 atoms): 96 s on 16 vCPUs (AMD EPYC).", "r²SCAN stresses of the perfect crystal, for its volume, in the DFT code (6 atoms): 72 s on 8 vCPUs (AMD EPYC).", "r²SCAN residual resistivity in the DFT code, 5 runs (215 to 217 atoms): 35 to 46 s each on one H200.", "PBEsol residual resistivity in the DFT code, 4 runs (215 to 217 atoms): 31 to 38 s each on one H200.", "RPBE residual resistivity in the DFT code, 5 runs (215 to 217 atoms): 30 to 37 s each on one H200.", "LAK residual resistivity in the DFT code, 5 runs (215 to 217 atoms): 32 to 46 s each on one H200.", "PBEsol residual resistivity in the DFT code (215 atoms): 680 s on 16 vCPUs (AMD EPYC)."]}